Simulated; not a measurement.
{"formula": "Mg3Nb6O11", "space_group": "P-3m1", "property": "surface energy and band edges", "of": {"face": "(0 0 0 1)", "termination": "half a plane of Mg, with Mg at 0.57 Å and 3 O at 1.29 Å beneath it as cut"}, "method": {"name": "r²SCAN on a slab, with HSE06 for the band edges that are marked so", "program": "dft", "known_error": "In our tests on ten faces, ionisation energies were on average 0.4 eV off in HSE06 and 0.8 in r²SCAN, and up to 1.1 and 1.7 too low (MgO), and seven faces' affinities 0.3 and 0.4 eV off on average, and up to 0.9 and 1.2; the surface energy is untested."}, "notes": ["The band edges given are the crystal's own.", "The surface stress is rough: in our test on one face of a metal, it went from 0.8 to 1.9 N/m with the mesh and the thickness.", "The cut leaves half of one plane on each side, and a face that ends in a whole plane can have very different values.", "The cut breaks 15.8 Mg–O (1.97 to 2.08 Å) bonds per nm², for the two new faces together.", "The slab is bare and stoichiometric. A learned potential (PET-OMat) chose its cut and starting positions, from which r²SCAN relaxed it, with its middle held. A reconstruction may have been missed."], "caution": "Some of these results are doubtful; see the notes after them.", "values": {"surface_energy_J_per_m2": 1.62, "ionisation_energy_eV": 3.33, "electron_affinity_eV": 2.83, "ionisation_energy_hse06_eV": 3.26, "electron_affinity_hse06_eV": 2.03, "work_function_eV": 3.2, "gap_at_face_eV": 0.0, "tensile_surface_stress_averaged_over_directions_N_per_m": -1.7, "outer_atoms_move_out_from_slab_middle_A": {"Mg": -0.06}}, "structure": {"cell": {"a": 6.049, "c": 7.467}, "sites": [["Mg", "1a", 0, 0, 0], ["Mg", "2d", "1/3", "2/3", 0.0764], ["Nb", "6i", 0.1544, 0.8456, 0.653], ["O", "2d", "1/3", "2/3", 0.8124], ["O", "3f", 0.5, 0, 0.5], ["O", "6i", 0.1559, 0.8441, 0.1733]], "relaxed_in": "r²SCAN", "starting_structure": "a measured one from the Crystallography Open Database", "slab": {"atoms": 120, "thickness_A": 22.4, "surface_cell": {"a": 6.05, "b": 10.48, "gamma": 90.0}}}, "ground_state": {"method": "r²SCAN", "program": "dft", "energy_above_hull_meV_per_atom": 0, "magnetic_order": "none"}, "notes_on_the_results": {"notes": ["The face has states of its own at the Fermi level. Moments or a larger reconstruction could open a gap and lower the energy.", "HSE06 was run on a mesh that is coarse for a slab with no gap, so its band edges are less sure.", "HSE06 changes the step in potential across the face by 0.5 eV, far more than usual, so its band edges are less sure.", "Another cut of this face gives 1.65 J/m², as the mean of its two sides.", "The remaining notes are on the crystal's structure and ground state.", "At its size, the gap in r²SCAN is typically 20 to 40% too narrow, by our tests, and can be under half the real one."]}, "run_times": {"this_property": ["The learned potential PET-OMat, first guess at the structure, which DFT may not use (20 atoms): 9 s on 4 vCPUs (Intel Xeon).", "The learned potential PET-OMat, screening and relaxations of candidate slabs, 3 runs (at most 128 atoms): from 79 s (1 face) to 8.1 min (13 faces) on 16 vCPUs, summing to 12 min.", "r²SCAN single point, 25 runs: from 17 s (20 atoms, 9×9×9 k-mesh) to 28 min (120 atoms, 30 k-points, cell with vacuum) on 16 vCPUs, summing to 2.1 h.", "r²SCAN single point, 5 runs: from 11 s (20 atoms, 5×5×5 k-mesh) to 53 s (40 atoms, 9 k-points, cell with vacuum) on 4 vCPUs (AMD EPYC), summing to 2.6 min.", "r²SCAN single point, 2 runs (200 atoms, 30 k-points, cell with vacuum): 98 min to 1.9 h each on 32 vCPUs (AMD EPYC).", "r²SCAN relaxation in a fixed cell, 14 runs (cell with vacuum): from 81 s (40 atoms, 16 k-points, 6 steps) to 4.8 h (200 atoms, 12 k-points, 7 steps) on 16 vCPUs, summing to 8.2 h.", "HSE06 single point with band energies (20 atoms, 100 k-points, bands at 2 k-points): 99 s on 16 vCPUs (AMD EPYC).", "r²SCAN single point with band energies (20 atoms, 100 k-points, bands at 1 k-point): 12 s on 4 vCPUs (AMD EPYC).", "r²SCAN single point with band energies (60 atoms, 20 k-points, bands at 16 k-points, cell with vacuum): 2.4 min on 16 vCPUs (AMD EPYC).", "HSE06 single point, 3 runs (cell with vacuum): from 7.1 min (40 atoms, 16 k-points) to 7.1 h (60 atoms, 16 k-points) on 16 vCPUs (AMD EPYC), summing to 7.4 h.", "HSE06 single point, 2 runs (cell with vacuum): 29 min (80 atoms, 8 k-points) and 55 min (120 atoms, 6 k-points) on 32 vCPUs (AMD EPYC).", "Together these used 445 vCPU-hours.", "These runs were for 6 cuts of its faces together."]}}